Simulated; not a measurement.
{"formula": "Cu2ZnGeS4", "space_group": "Pmn2_1", "property": "vacancy", "of": {"defect": "Zn vacancy", "charge": 0}, "method": {"name": "r²SCAN supercell, relaxed in a fixed cell", "program": "dft", "known_error": "In 25 pure metals the vacancy's energy was 0.3 eV from the measured one on average and up to 1.1 eV off, and five vacancies other than O's in compounds with a gap were 0.2 to 1.1 eV too low; no alloy or metallic compound was checked, and of magnetic compounds only two oxides, whose O vacancies were 0.3 and 0.9 eV too high."}, "notes": ["It is in a supercell of 64 atoms that repeats every 11.6 Å.", "In the compound the chemical potential of Zn is at most its element's, and wherever it is lower, the vacancy costs less by as much.", "This functional tends to spread holes that may really be localised, with a distortion and a deep level, and no starting structure was made to localise a single one.", "Only the neutral defect was calculated, though in a crystal with a gap a charged one may cost less.", "The remaining notes are on the crystal's structure and ground state.", "A real form can lie above another if it is made at high pressure or temperature. DFT can also misrank two forms, as r²SCAN puts rutile above anatase, and hcp Co above bcc.", "r²SCAN puts Cu's and Ag's filled d levels too high, so such a compound's gap is typically 0.6 to 1.1 eV too narrow, and can close."], "caution": "Some of these results are doubtful; see the notes after them.", "values": {"formation_energy_with_its_atom_put_in_its_element_eV": 2.03, "the_same_with_no_atom_moved_eV": 2.37, "element_as": "hcp Zn (space group P6_3/mmc)", "change_of_net_moment_muB": 0.0}, "structure": {"cell": {"a": 7.414, "b": 6.482, "c": 6.17}, "sites": [["Cu", "4b", 0.2492, 0.17, 0], ["Zn", "2a", 0, 0.3437, 0.4924], ["Ge", "2a", 0, 0.6672, 0.9924], ["S", "2a", 0, 0.341, 0.8723], ["S", "2a", 0, 0.678, 0.3571], ["S", "4b", 0.2441, 0.8379, 0.8686]], "relaxed_in": "r²SCAN", "starting_structure": "a calculated one from the Materials Project"}, "ground_state": {"method": "r²SCAN", "program": "dft", "energy_above_hull_meV_per_atom": 6, "magnetic_order": "none"}, "notes_on_the_results": {"notes": ["Relaxing moves the nearest atoms: 4 S by 0.07 Å inwards on average.", "The crystal's gap in r²SCAN is 0.91 eV, and the vacancy leaves 2.0 holes in the valence band or near it. Electrons or holes crowd the band of so small a cell, and an estimate of that, 0.22 eV, has been taken off the energy. Even so, the vacancy's energy can lie 0.5 eV from a lone one's.", "A learned potential (PET-OMat) gave DFT its first guess, and found no other low minimum by pushing the atoms around this vacancy. Four further starting structures for DFT had a new bond between two of the vacancy's anions. Those gave no clearly lower form.", "The remaining notes are on the crystal's structure and ground state.", "The crystal lies 6 meV per atom above another structure of this formula, one from our own calculations in space group I-4."]}, "run_times": {"this_property": ["The learned potential PET-OMat, relaxations of a supercell with a vacancy (63 atoms, 1 defect position): 21 s on 16 vCPUs (Intel Xeon).", "r²SCAN relaxation in a fixed cell, 6 runs (2×2×2 k-mesh): from 32 s (63 atoms, 5 steps) to 69 s (63 atoms, 9 steps) on 16 vCPUs (AMD EPYC), summing to 5.1 min.", "r²SCAN single point, 12 runs (63 atoms): from 19 s (2×2×2 k-mesh) to 75 s (45 k-points) on 16 vCPUs (AMD EPYC), summing to 11 min.", "r²SCAN single point, 2 runs (16 atoms): 18 s (32 k-points) and 54 s (180 k-points) on 4 vCPUs (AMD EPYC).", "Together these used 4.5 vCPU-hours.", "Its runs, timed or not, include those on the perfect crystal, but not any shared ones behind its element's energy."]}}